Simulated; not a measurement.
{"material": "amorphous Al₀.₉Si₀.₁O₁.₅₅ on monolayer MoS₂", "family": "amorphous insulators on monolayer channels", "design": {"channel": "MoS2", "host": "Al", "guest": "Si", "share": 0.1, "nitrogen": 0}, "what": "one cell of amorphous Al₀.₉Si₀.₁O₁.₅₅", "formula": "Al44O76Si5", "method": "Quenched from the melt with the learned potential PET-MAD, which also gave the vibrations, and relaxed with its cell in r²SCAN (our DFT code). The gap with vibrations is from one snapshot, so its difference from the gap at rest is noisy. A gap is at Γ. It passes over one filled level for every 20 anions, and up to as many empty ones that are spread over fewer than ten atoms. Our DFT code is version 0.2.0, and VASP is version 6.6.1, in our patched build r10. PET-MAD gives forces in two ways, as the gradient of its energy and by a quicker direct prediction, which needn't agree with it. This cell was quenched with the gradient, and the glasses in the method's own check against measurements with the direct forces. The optical permittivity is from r²SCAN in VASP.", "check_against_measurements": {"summary": "This method failed its check, against 20 barriers for holes by photoemission on MoS₂ and WS₂ of one or more layers. A change of insulator was 1.31 eV off (root mean square), where 0.5 was allowed and predicting no change gives 1.28. The values were 1.0 eV off, and the worst, one each of TiO₂ and ZnO, 2.5 eV. Three changes of channel on silica were 0.95 eV off, against 0.57. Six conduction edges by internal photoemission were from 0.4 eV too low to 1.4 eV too high. These figures are from before hydrogen was tethered to the anions in the melt. The channel's gap, which the barrier for electrons subtracts, is unchecked, as are the density, the permittivity and the bonds.", "properties": {}}, "caveats": ["By our own rule, a cell is partly crystallised if its cations' strongest Bragg peak is over half a perfect crystal's. Glassy ones have 0.15 to 0.4 of it, and some lie between.", "The hybrid's gaps of these glasses can miss those of real films by about 2 eV either way. Silica's is 9.9 eV against a measured 8.9 (Afanas'ev and Stesmans, 2000)."], "quench_ps": 13.8, "partly_crystallised": false, "density_g_cm3": 2.984, "optical_permittivity_zz": 2.671, "gap_ev": {"r2scan": 4.407, "hse06": 5.495, "dielectric_dependent_pbe0": 7.495, "dielectric_dependent_pbe0_with_vibrations": 7.166}, "cations": {"Al": {"anions_around": 4.477, "median_bond_angstrom": 1.81}, "Si": {"anions_around": 4.0, "median_bond_angstrom": 1.615}}, "largest_force_left_ev_angstrom": 0.026, "structure_from_learned_potential": {"lattice_angstrom": [[11.224, 0.0, 0.0], [0.0, 11.224, 0.0], [0.0, 0.0, 11.224]], "sites_fractional": [["O", 0.8708, 0.431, 0.4735], ["O", 0.632, 0.8608, 0.8706], ["Si", 0.5613, 0.7977, 0.9754], ["O", 0.2274, 0.6313, 0.5609], ["Al", 0.6161, 0.9978, 0.8018], ["O", 0.4611, 0.4882, 0.999], ["O", 0.7856, 0.9698, 0.1068], ["Al", 0.62, 0.5131, 0.956], ["Al", 0.9347, 0.4618, 0.6049], ["O", 0.3452, 0.4662, 0.1998], ["O", 0.064, 0.1926, 0.5206], ["O", 0.2018, 0.6209, 0.3075], ["Al", 0.1864, 0.5146, 0.1896], ["Al", 0.0809, 0.6857, 0.5523], ["O", 0.2969, 0.2933, 0.0215], ["Al", 0.3301, 0.4111, 0.9201], ["O", 0.3743, 0.4885, 0.4787], ["Si", 0.6517, 0.5876, 0.3116], ["O", 0.5585, 0.1485, 0.3102], ["Al", 0.9932, 0.1396, 0.3924], ["O", 0.4516, 0.6813, 0.6367], ["O", 0.6006, 0.6621, 0.9695], ["O", 0.4081, 0.8102, 0.9415], ["Al", 0.1111, 0.9768, 0.2201], ["O", 0.7402, 0.123, 0.4916], ["O", 0.0476, 0.6107, 0.1567], ["Al", 0.0372, 0.2708, 0.1998], ["O", 0.5343, 0.2988, 0.5127], ["O", 0.8098, 0.7444, 0.132], ["O", 0.3088, 0.8781, 0.5687], ["O", 0.1645, 0.9944, 0.0676], ["Al", 0.0816, 0.6234, 0.9922], ["Al", 0.8145, 0.727, 0.63], ["O", 0.6595, 0.4146, 0.8447], ["O", 0.8144, 0.8421, 0.527], ["O", 0.9188, 0.3955, 0.1593], ["Al", 0.7201, 0.0746, 0.0069], ["Al", 0.8538, 0.5861, 0.1216], ["O", 0.0711, 0.8375, 0.6043], ["O", 0.0801, 0.6036, 0.8213], ["Al", 0.0895, 0.738, 0.2719], ["O", 0.779, 0.0398, 0.8653], ["Al", 0.9163, 0.6217, 0.8106], ["O", 0.1644, 0.7619, 0.9996], ["O", 0.1242, 0.3782, 0.8736], ["O", 0.9664, 0.8991, 0.9378], ["Al", 0.4008, 0.1067, 0.3106], ["O", 0.9164, 0.0204, 0.6717], ["Al", 0.5811, 0.5875, 0.5955], ["O", 0.2293, 0.5521, 0.0165], ["Al", 0.9632, 0.8723, 0.4856], ["O", 0.5614, 0.8699, 0.5172], ["Al", 0.3093, 0.7061, 0.0162], ["Al", 0.191, 0.9206, 0.6619], ["O", 0.4969, 0.2702, 0.1074], ["O", 0.4991, 0.4707, 0.6699], ["O", 0.741, 0.4825, 0.0509], ["O", 0.6841, 0.0027, 0.6614], ["O", 0.9459, 0.6297, 0.6132], ["O", 0.2846, 0.497, 0.776], ["O", 0.0578, 0.135, 0.8305], ["Al", 0.0248, 0.141, 0.6772], ["Al", 0.7975, 0.3388, 0.7854], ["O", 0.9283, 0.2585, 0.3192], ["O", 0.312, 0.1439, 0.1835], ["O", 0.1891, 0.8697, 0.3081], ["Al", 0.3568, 0.5498, 0.6402], ["Al", 0.3097, 0.6245, 0.4194], ["O", 0.0872, 0.4426, 0.6429], ["O", 0.5666, 0.5166, 0.215], ["O", 0.0133, 0.8555, 0.1822], ["Al", 0.0305, 0.2571, 0.9141], ["Si", 0.4009, 0.3404, 0.4735], ["O", 0.7895, 0.5496, 0.2744], ["Al", 0.2268, 0.1405, 0.0477], ["Al", 0.3622, 0.9494, 0.8661], ["Al", 0.3107, 0.9018, 0.404], ["O", 0.4385, 0.3059, 0.8459], ["O", 0.8709, 0.4775, 0.7526], ["O", 0.4607, 0.9494, 0.745], ["O", 0.5771, 0.8655, 0.0991], ["Si", 0.4494, 0.5425, 0.1384], ["O", 0.4013, 0.6765, 0.1346], ["O", 0.8698, 0.775, 0.7712], ["Al", 0.4527, 0.8407, 0.6238], ["Al", 0.6981, 0.956, 0.4974], ["O", 0.923, 0.6148, 0.9711], ["Al", 0.7795, 0.1332, 0.6502], ["Al", 0.2205, 0.1603, 0.5309], ["O", 0.7002, 0.6399, 0.6685], ["O", 0.2915, 0.0689, 0.426], ["O", 0.4315, 0.9494, 0.3124], ["Al", 0.4537, 0.1997, 0.9681], ["O", 0.0182, 0.7359, 0.4136], ["O", 0.6985, 0.3223, 0.3123], ["O", 0.1777, 0.0711, 0.6515], ["O", 0.3061, 0.2846, 0.5654], ["O", 0.5764, 0.098, 0.9309], ["O", 0.1621, 0.3636, 0.2211], ["O", 0.8939, 0.2489, 0.6827], ["O", 0.8778, 0.302, 0.9203], ["Al", 0.555, 0.3439, 0.7448], ["Al", 0.64, 0.2241, 0.4254], ["Al", 0.8977, 0.8639, 0.0785], ["O", 0.0762, 0.215, 0.0554], ["Al", 0.3257, 0.3059, 0.1893], ["O", 0.6771, 0.2457, 0.7144], ["O", 0.395, 0.7505, 0.3963], ["O", 0.6236, 0.7265, 0.2839], ["O", 0.216, 0.9041, 0.8192], ["O", 0.7314, 0.2126, 0.0909], ["O", 0.9604, 0.9919, 0.3983], ["O", 0.0874, 0.1237, 0.2639], ["Al", 0.1217, 0.9056, 0.9484], ["Al", 0.6172, 0.2442, 0.1992], ["O", 0.6766, 0.9263, 0.3374], ["O", 0.3767, 0.2842, 0.3423], ["Al", 0.8795, 0.9346, 0.8036], ["Al", 0.8433, 0.3942, 0.3264], ["Al", 0.814, 0.3442, 0.0551], ["Al", 0.6992, 0.852, 0.1978], ["Si", 0.1366, 0.4765, 0.7709], ["Al", 0.5332, 0.8375, 0.3612], ["O", 0.615, 0.563, 0.4461], ["O", 0.3425, 0.0832, 0.9439]]}, "structure_after_r2scan": {"lattice_angstrom": [[11.476, 0.273, 0.084], [0.273, 10.904, -0.223], [0.084, -0.223, 11.322]], "sites_fractional": [["O", 0.8414, 0.4221, 0.5038], ["O", 0.6288, 0.8572, 0.8746], ["Si", 0.5606, 0.8057, 0.9827], ["O", 0.2281, 0.6412, 0.5788], ["Al", 0.621, 0.9923, 0.8012], ["O", 0.4709, 0.4878, 0.0053], ["O", 0.7865, 0.9619, 0.1034], ["Al", 0.6219, 0.5148, 0.9656], ["Al", 0.9334, 0.4687, 0.6099], ["O", 0.3416, 0.4722, 0.1995], ["O", 0.0564, 0.1988, 0.5117], ["O", 0.1959, 0.6192, 0.3439], ["Al", 0.19, 0.514, 0.2252], ["Al", 0.0816, 0.6938, 0.5532], ["O", 0.3021, 0.2991, 0.018], ["Al", 0.3407, 0.4186, 0.9202], ["O", 0.3757, 0.4895, 0.4875], ["Si", 0.6431, 0.5822, 0.3124], ["O", 0.5533, 0.1446, 0.3019], ["Al", 0.99, 0.1509, 0.3802], ["O", 0.4458, 0.6858, 0.6373], ["O", 0.6039, 0.6667, 0.9893], ["O", 0.4126, 0.8117, 0.9454], ["Al", 0.1173, 0.9771, 0.2066], ["O", 0.7316, 0.1157, 0.4891], ["O", 0.0907, 0.6171, 0.158], ["Al", 0.0381, 0.2832, 0.187], ["O", 0.5209, 0.2849, 0.5141], ["O", 0.8172, 0.737, 0.1476], ["O", 0.3088, 0.8926, 0.565], ["O", 0.1742, 0.9942, 0.0594], ["Al", 0.1008, 0.6165, 0.9937], ["Al", 0.8176, 0.7284, 0.6356], ["O", 0.6626, 0.4234, 0.845], ["O", 0.8136, 0.8386, 0.5279], ["O", 0.9336, 0.4064, 0.1282], ["Al", 0.7209, 0.068, 0.0048], ["Al", 0.8532, 0.5718, 0.1232], ["O", 0.0722, 0.8484, 0.6175], ["O", 0.0804, 0.5807, 0.8277], ["Al", 0.0953, 0.7478, 0.2816], ["O", 0.7805, 0.0334, 0.8622], ["Al", 0.9239, 0.6254, 0.8292], ["O", 0.1723, 0.7598, 0.9881], ["O", 0.1119, 0.3335, 0.8338], ["O", 0.9733, 0.8923, 0.9448], ["Al", 0.3967, 0.1091, 0.3064], ["O", 0.9103, 0.0143, 0.6467], ["Al", 0.5804, 0.5916, 0.5983], ["O", 0.2547, 0.5514, 0.9841], ["Al", 0.9548, 0.8978, 0.507], ["O", 0.5581, 0.8682, 0.5146], ["Al", 0.3156, 0.7049, 0.0105], ["Al", 0.1927, 0.9293, 0.6638], ["O", 0.493, 0.2692, 0.1119], ["O", 0.503, 0.4756, 0.6753], ["O", 0.7416, 0.4807, 0.0538], ["O", 0.6788, 0.004, 0.66], ["O", 0.9495, 0.6317, 0.6009], ["O", 0.2806, 0.4727, 0.7647], ["O", 0.0188, 0.0857, 0.8241], ["Al", 0.014, 0.1375, 0.6614], ["Al", 0.7982, 0.3446, 0.7831], ["O", 0.9301, 0.2835, 0.3112], ["O", 0.3124, 0.1433, 0.1784], ["O", 0.1953, 0.8738, 0.2993], ["Al", 0.3565, 0.5499, 0.6486], ["Al", 0.3118, 0.632, 0.4399], ["O", 0.0838, 0.4379, 0.6299], ["O", 0.5589, 0.5077, 0.2194], ["O", 0.0188, 0.857, 0.1816], ["Al", 0.021, 0.2305, 0.9009], ["Si", 0.3935, 0.337, 0.4749], ["O", 0.7813, 0.5346, 0.2809], ["Al", 0.2336, 0.1436, 0.0433], ["Al", 0.3668, 0.9452, 0.8632], ["Al", 0.3094, 0.9068, 0.3994], ["O", 0.4496, 0.3074, 0.8485], ["O", 0.8727, 0.4864, 0.7597], ["O", 0.4641, 0.9487, 0.7446], ["O", 0.5782, 0.8808, 0.1043], ["Si", 0.4463, 0.5458, 0.1428], ["O", 0.3932, 0.6834, 0.1381], ["O", 0.879, 0.7768, 0.7751], ["Al", 0.4494, 0.8468, 0.6185], ["Al", 0.6935, 0.9473, 0.4988], ["O", 0.9388, 0.6215, 0.988], ["Al", 0.7741, 0.1304, 0.6429], ["Al", 0.2091, 0.1693, 0.5274], ["O", 0.6973, 0.6513, 0.6617], ["O", 0.2819, 0.0768, 0.4177], ["O", 0.4304, 0.9491, 0.3126], ["Al", 0.4562, 0.2006, 0.9679], ["O", 0.024, 0.7583, 0.4217], ["O", 0.6906, 0.3137, 0.3224], ["O", 0.1684, 0.086, 0.652], ["O", 0.2959, 0.2894, 0.5617], ["O", 0.5817, 0.0995, 0.9312], ["O", 0.1655, 0.3599, 0.2233], ["O", 0.8915, 0.2445, 0.6829], ["O", 0.8731, 0.2901, 0.9137], ["Al", 0.5605, 0.3492, 0.75], ["Al", 0.6281, 0.2112, 0.4236], ["Al", 0.9039, 0.8508, 0.0816], ["O", 0.083, 0.2161, 0.04], ["Al", 0.3325, 0.3068, 0.1839], ["O", 0.6817, 0.2524, 0.7093], ["O", 0.3943, 0.7509, 0.3974], ["O", 0.6174, 0.7213, 0.2746], ["O", 0.2239, 0.9078, 0.8158], ["O", 0.731, 0.2136, 0.0924], ["O", 0.955, 0.0045, 0.4026], ["O", 0.0765, 0.1278, 0.2489], ["Al", 0.1249, 0.9047, 0.942], ["Al", 0.6137, 0.2447, 0.2002], ["O", 0.6733, 0.9212, 0.3402], ["O", 0.3733, 0.2872, 0.3398], ["Al", 0.9076, 0.9526, 0.8079], ["Al", 0.8194, 0.3925, 0.3583], ["Al", 0.8181, 0.3379, 0.052], ["Al", 0.6999, 0.8518, 0.1977], ["Si", 0.1365, 0.4516, 0.7588], ["Al", 0.5319, 0.8367, 0.3599], ["O", 0.6068, 0.5634, 0.4461], ["O", 0.3488, 0.0855, 0.9399]]}, "run_times": ["r²SCAN and HSE06 on the channel in our DFT code, 2 runs (3 to 12 atoms): 8 to 30 s each on 16 vCPUs (AMD EPYC, Intel Xeon).", "melt and quench of the film with PET-MAD, 16 runs (147 atoms): 881 to 2,013 s each on 4 vCPUs (Intel Xeon).", "relaxation of the sheet on the film with PET-MAD and D3, 16 runs (183 atoms): 422 to 798 s each on 4 vCPUs (AMD EPYC).", "r²SCAN+rVV10 relaxation of the stack in our DFT code, 16 runs (183 atoms): 65 to 716 s each on 16 vCPUs (AMD EPYC, Intel Xeon).", "melt, quench and vibrations of the glass with PET-MAD, on its energy's gradient, 6 runs (125 atoms): 4,463 to 4,611 s each on 4 vCPUs (AMD EPYC).", "r²SCAN relaxation of the glass in our DFT code, 6 runs (125 atoms): 143 to 1,448 s each on 16 vCPUs (AMD EPYC, Intel Xeon).", "levels of the glass in our DFT code, once with HSE06 and twice with dielectric-dependent PBE0, 6 runs (125 atoms): 157 to 767 s each on 16 vCPUs (AMD EPYC, Intel Xeon)."]}